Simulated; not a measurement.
{"formula": "Sr2ZnGa3Al4", "space_group": "P-4m2", "property": "electric field gradients and quadrupole couplings", "method": {"name": "r²SCAN", "program": "dft", "known_error": "In our tests on 74 crystals, 83 quadrupole couplings of various elements lay typically 10% from the measured ones, and within 25% four times in five, though small ones can be far off."}, "notes": ["The gradients are for atoms at rest. Vzz is the tensor's principal value of largest size. A coupling is the size of eQVzz/h, for the isotope's tabulated quadrupole moment Q (Stone, IAEA, INDC(NDS)-0833, 2021). A site's number counts its element's sites in the structure's order."], "caution": "Some of these results are doubtful; see the notes after them.", "structure": {"cell": {"a": 4.365, "c": 10.999}, "sites": [["Sr", "2g", 0, 0.5, 0.2465], ["Zn", "1a", 0, 0, 0], ["Ga", "1b", 0.5, 0.5, 0], ["Ga", "2g", 0, 0.5, 0.6366], ["Al", "1c", 0.5, 0.5, 0.5], ["Al", "1d", 0, 0, 0.5], ["Al", "2g", 0, 0.5, 0.8702]], "relaxed_in": "r²SCAN", "starting_structure": "a calculated one from the Alexandria database"}, "values": {"sites": {"Sr": {"Vzz_1e21_V_per_m2": 1.94, "asymmetry": 0.64, "isotope": "87Sr", "quadrupole_coupling_size_MHz": 14.3, "highest_NQR_line_MHz": 2.3}, "Zn": {"Vzz_1e21_V_per_m2": -5.3, "asymmetry": 0.0, "isotope": "67Zn", "quadrupole_coupling_size_MHz": 15.6, "highest_NQR_line_MHz": 4.69}, "Ga1": {"Vzz_1e21_V_per_m2": -5.95, "asymmetry": 0.0, "isotope": "69Ga", "quadrupole_coupling_size_MHz": 24.6, "highest_NQR_line_MHz": 12.3}, "Ga2": {"Vzz_1e21_V_per_m2": -1.99, "asymmetry": 0.04, "isotope": "69Ga", "quadrupole_coupling_size_MHz": 8.24, "highest_NQR_line_MHz": 4.12}, "Al1": {"Vzz_1e21_V_per_m2": -1.47, "asymmetry": 0.0, "Vzz_axis": "along c", "isotope": "27Al", "quadrupole_coupling_size_MHz": 5.21, "highest_NQR_line_MHz": 1.56}, "Al2": {"Vzz_1e21_V_per_m2": -1.66, "asymmetry": 0.0, "Vzz_axis": "along c", "isotope": "27Al", "quadrupole_coupling_size_MHz": 5.88, "highest_NQR_line_MHz": 1.76}, "Al3": {"Vzz_1e21_V_per_m2": 0.32, "asymmetry": 0.23, "Vzz_axis": "at right angles to c", "isotope": "27Al", "quadrupole_coupling_size_MHz": 1.12, "highest_NQR_line_MHz": 0.334}}}, "ground_state": {"method": "r²SCAN", "program": "dft", "energy_above_hull_meV_per_atom": 31, "magnetic_order": "none"}, "notes_on_the_results": {"notes": ["By Löwdin's projections, Al1's p orbital along the axis of Vzz holds 0.73 electrons, and the two across it 0.62 each on average; Al2's p orbital along the axis of Vzz holds 0.73 electrons, and the two across it 0.61 each on average; Al3's p orbital along the axis of Vzz holds 0.71 electrons, and the two across it 0.84 each on average. These counts move charge from anions to cations, so they compare only between sites with like neighbours, and to about 0.03 electron. In our tests an imbalance of under 0.2 electron followed the gradient poorly.", "At Sr, Zn, Ga1 and Ga2, a coarser mesh of k-points may change the gradient by up to a quarter, or by 0.04 × 10²¹ V/m² where it is small."]}, "run_times": {"this_property": ["r²SCAN single point with electric field gradients, 2 runs (10 atoms): 12 s (968 k-points) and 22 s (1,960 k-points) on 16 vCPUs (AMD EPYC).", "r²SCAN single point (10 atoms, 384 k-points): 26 s on 4 vCPUs (AMD EPYC).", "Together these used 11 vCPU-minutes."]}}